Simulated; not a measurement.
{"formula": "Pt2TeS6", "space_group": "P-31m", "property": "band gap", "method": {"name": "HSE06, without phonons or spin–orbit coupling, but for the values that name the coupling", "program": "dft", "known_error": "In our tests on nine compounds of Pd, Pt or Ir without moments, none an oxide, fluoride or chloride, HSE06 missed the measured gap by 0.3 eV on average, either way."}, "notes": ["HSE06's band edges were sought on its k-mesh, at points where the ground state's bands lie at or near their edges, and where its own levels pointed to a narrower gap. So a place that symmetry doesn't fix is usually taken from those bands, and is only rough.", "The change that spin–orbit coupling makes to the gap is from HSE06 made self-consistent with it.", "Coordinates of k are in the reciprocal axes of the conventional cell."], "caution": "The crystal's structure or ground state is in some doubt; see the notes after the results.", "structure": {"cell": {"a": 6.214, "c": 5.688}, "sites": [["Pt", "2c", "1/3", "2/3", 0], ["Te", "1a", 0, 0, 0], ["S", "6k", 0.362, 0, 0.2398]], "relaxed_in": "r²SCAN+rVV10", "starting_structure": "a calculated one from the Alexandria database"}, "values": {"band_gap_eV": 0.28, "gap_type": "indirect", "valence_top_at": "A", "conduction_bottom_at": "Γ", "least_direct_gap_eV": 1.08, "least_direct_gap_at": "near k = (0.13, 0.13, 0.33)", "band_gap_with_spin_orbit_eV": 0.18, "least_direct_gap_with_spin_orbit_eV": 0.97}, "ground_state": {"method": "r²SCAN+rVV10", "program": "dft", "energy_above_hull_meV_per_atom": 97, "band_gap_eV": 0.0, "band_gap_with_spin_orbit_eV": 0.0, "magnetic_order": "none"}, "notes_on_the_results": {"notes": ["The remaining notes are on the crystal's structure and ground state.", "The ground state's bands, in r²SCAN+rVV10, touch or overlap only slightly, and that functional can close a real gap."]}, "run_times": {"this_property": ["HSE06 single point with band energies (9 atoms, 96 k-points, bands at 3 k-points): 26 s on 16 vCPUs (AMD EPYC).", "HSE06 single point (9 atoms, 96 k-points): 15 s on 16 vCPUs (AMD EPYC).", "HSE06+SOC single point with band energies, 2 runs (9 atoms, 96 k-points): 2.5 min (bands at 1 k-point) and 4.3 min (bands at 3 k-points) on 16 vCPUs (AMD EPYC).", "Together these used 2.0 vCPU-hours."]}}